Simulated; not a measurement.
{"formula": "C12H20Cl2N2OPt", "space_group": "P-1", "property": "band gap", "method": {"name": "HSE06, without phonons or spin–orbit coupling, but for the values that name the coupling", "program": "dft", "known_error": "In our tests on crystals of molecules or rare-gas atoms, HSE06's gap was 2 to 4.6 eV narrower than our G₀W₀'s and 3.8 narrower than one measured band gap, though 0.3 above one edge of absorption."}, "notes": ["If this gap lies between the filled and the empty d levels of Pt, excitations within that shell can absorb light far below it.", "The change that spin–orbit coupling makes to the gap is from HSE06 made self-consistent with it.", "Coordinates of k are in the reciprocal axes of the conventional cell."], "structure": {"cell": {"a": 6.347, "b": 9.827, "c": 12.466, "alpha": 107.55, "beta": 91.68, "gamma": 107.69}, "sites": [["N", "2i", 0.2072, 0.1517, 0.2827], ["N", "2i", 0.2775, 0.2107, 0.0669], ["H", "2i", 0.0264, 0.4582, 0.2515], ["H", "2i", 0.0351, -0.0006, 0.6621], ["H", "2i", 0.0728, 0.2818, 0.408], ["H", "2i", 0.1096, 0.511, 0.6246], ["H", "2i", 0.12, 0.9167, 0.2381], ["H", "2i", 0.1605, 0.6164, 0.3746], ["H", "2i", 0.1356, 0.4249, 0.0345], ["H", "2i", 0.1588, 0.1516, 0.5477], ["H", "2i", 0.2155, 0.9133, 0.4335], ["H", "2i", 0.2128, 0.1797, 0.9836], ["H", "2i", 0.2978, 0.3863, 0.3535], ["H", "2i", 0.298, 0.2001, 0.7691], ["H", "2i", 0.3366, 0.7018, 0.1119], ["H", "2i", 0.361, 0.1579, 0.2569], ["H", "2i", 0.33, 0.6561, 0.8046], ["H", "2i", 0.383, 0.1499, 0.068], ["H", "2i", 0.4111, 0.3989, 0.5517], ["H", "2i", 0.4485, 0.0158, 0.3847], ["H", "2i", 0.4345, 0.1628, 0.5828], ["H", "2i", 0.4352, 0.688, 0.5464], ["Pt", "2i", 0.0039, 0.1493, 0.1487], ["C", "2i", -0.0003, 0.4552, 0.676], ["C", "2i", 0.1317, 0.011, 0.3143], ["C", "2i", 0.2382, 0.2888, 0.3827], ["C", "2i", 0.2868, 0.0166, 0.4121], ["C", "2i", 0.296, 0.4694, 0.0871], ["C", "2i", 0.2915, 0.4204, 0.7771], ["C", "2i", 0.3176, 0.1566, 0.5142], ["C", "2i", 0.3932, 0.3716, 0.1117], ["C", "2i", 0.3981, 0.2983, 0.48], ["C", "2i", 0.4089, 0.6237, 0.1311], ["C", "2i", 0.3856, 0.3205, 0.8022], ["C", "2i", 0.4026, 0.576, 0.8197], ["O", "2i", 0.0898, 0.3572, 0.7111], ["Cl", "2i", 0.216, 0.8536, 0.0036], ["Cl", "2i", 0.305, 0.906, 0.7589]], "relaxed_in": "r²SCAN+rVV10", "starting_structure": "a measured one from the Crystallography Open Database"}, "values": {"band_gap_eV": 4.18, "gap_type": "indirect, but nearly direct", "valence_top_at": "zone-boundary point k = (0, 0, 0.5)", "conduction_bottom_at": "zone-boundary point k = (0.5, −0.5, 0.5)", "least_direct_gap_eV": 4.2, "least_direct_gap_at": "zone-boundary point k = (0.5, −0.5, 0.5)", "band_gap_with_spin_orbit_eV": 4.15, "least_direct_gap_with_spin_orbit_eV": 4.16}, "ground_state": {"method": "r²SCAN+rVV10", "program": "dft", "energy_above_hull_meV_per_atom": 163, "band_gap_eV": 3.13, "band_gap_with_spin_orbit_eV": 2.92, "magnetic_order": "none"}, "run_times": {"this_property": ["HSE06 single point with band energies, 2 runs (76 atoms): 51 s (12 k-points, bands at 6 k-points) and 53 s (8 k-points, bands at 2 k-points) on 32 vCPUs (Intel Xeon).", "HSE06+SOC single point with band energies (76 atoms, 8 k-points, bands at 2 k-points): 8.8 min on 32 vCPUs (Intel Xeon).", "Together these used 5.6 vCPU-hours."]}}